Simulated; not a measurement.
{"formula": "Rb2CeSc2Se6", "space_group": "C2/m", "property": "electric field gradients and quadrupole couplings", "method": {"name": "r²SCAN+rVV10", "program": "dft", "known_error": "In our tests on 74 crystals, 83 quadrupole couplings of various elements lay typically 10% from the measured ones, and within 25% four times in five, though small ones can be far off."}, "notes": ["The gradients are for atoms at rest. Vzz is the tensor's principal value of largest size. A coupling is the size of eQVzz/h, for the isotope's tabulated quadrupole moment Q (Stone, IAEA, INDC(NDS)-0833, 2021). A site's number counts its element's sites in the structure's order.", "Spin–orbit coupling is left out, which can move the gradients at and beside Ce. In our tests it moved some heavy elements' by next to nothing, and Bi's in Bi₂Se₃ by over half.", "The remaining notes are on the crystal's structure and ground state.", "r²SCAN leaves the 4f electron of trivalent Ce at the Fermi level, which can make an insulator a metal. A partly filled 4f shell has several states in r²SCAN, and a calculation can end in one that is up to 0.1 eV per atom above the lowest."], "caution": "Some of these results are doubtful; see the notes after them.", "values": {"sites": {"Rb": {"Vzz_1e21_V_per_m2": -5.47, "asymmetry": 0.08, "isotope": "87Rb", "quadrupole_coupling_size_MHz": 17.7, "highest_NQR_line_MHz": 8.84}, "Ce": {"Vzz_1e21_V_per_m2": 5.45, "asymmetry": 0.01}, "Sc": {"Vzz_1e21_V_per_m2": 0.167, "asymmetry": 0.11, "Vzz_axis": "at 70° to its shortest bond (to Se)", "isotope": "45Sc", "quadrupole_coupling_size_MHz": 0.89, "highest_NQR_line_MHz": 0.19}, "Se1": {"Vzz_1e21_V_per_m2": -2.16, "asymmetry": 0.95}, "Se2": {"Vzz_1e21_V_per_m2": -2.38, "asymmetry": 0.83}}}, "structure": {"cell": {"a": 6.919, "b": 12.068, "c": 8.357, "beta": 105.78}, "sites": [["Rb", "4g", 0, 0.1641, 0], ["Ce", "2c", 0, 0, 0.5], ["Sc", "4h", 0, 0.333, 0.5], ["Se", "4i", 0.2856, 0, 0.311], ["Se", "8j", 0.2346, 0.1724, 0.6884]], "relaxed_in": "r²SCAN+rVV10", "starting_structure": "a calculated one from the Alexandria database"}, "ground_state": {"method": "r²SCAN+rVV10", "program": "dft", "energy_above_hull_meV_per_atom": 21, "magnetic_order": "none"}, "notes_on_the_results": {"notes": ["Where the asymmetry is near 1, Vzz's sign and axis say little.", "The remaining notes are on the crystal's structure and ground state.", "At its size, the gap in r²SCAN+rVV10 is typically 20 to 40% too narrow, by our tests, and can be under half the real one.", "Its Ce comes out tetravalent, with no moment, which is doubtful in a compound without N, O, F or Cl: in our tests Ce was trivalent in all 30 such compounds that had a gap and a measured structure, though most of their formulas ask for that. So the real crystal, if it exists, may have moments on Ce, and then a narrower gap or none, whatever the method's usual error."]}, "run_times": {"this_property": ["r²SCAN+rVV10 single point with electric field gradients (11 atoms, 108 k-points): 21 s on 16 vCPUs (Intel Xeon)."]}}